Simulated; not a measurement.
{"formula": "V2Mn4Zn3C3", "space_group": "C2/c", "property": "relaxed structure and formation energy", "method": {"name": "r²SCAN", "program": "dft", "known_error": "On magnetic metals in our tests, it missed measured formation enthalpies by 0.08 eV per atom and volumes by 2% on average. Its competing phases and elements may have used any of our builds. Put on one zero, their energies agreed within 0.13 meV per atom in nine of ten, but about one magnetic run in fifty ended in another state."}, "notes": ["A learned potential took the relaxation's first steps, and DFT finished it. No distortion of lower symmetry was looked for, except any that an order of spins or orbitals brings, so the crystal may be unstable against one.", "The hull is built from a list of measured and predicted phases of these elements, in the same method. Most of those were relaxed by a learned potential and then loosely by DFT, which in a few left the potential's cell as it was.", "In our tests the cohesive energies of 22 transition metals missed by 0.4 eV per atom on average, and a compound carries its elements' errors in proportion.", "The states at the Fermi level are averaged over about 0.1 eV.", "A label such as Mn1 counts that element's sites, in the structure's order.", "Our list of phases has no other structure of this formula, so none was compared.", "r²SCAN can give a metal moments that are too large, or that the real one lacks, and can choose the wrong order."], "structure": {"cell": {"a": 8.635, "b": 5.004, "c": 13.216, "beta": 102.55}, "sites": [["V", "8f", 0.058, 0.0855, 0.9159], ["Mn", "8f", 0.1113, 0.4178, 0.0862], ["Mn", "8f", 0.2208, 0.4158, 0.4138], ["Zn", "4e", 0, 0.5674, 0.25], ["Zn", "8f", 0.1746, 0.0921, 0.2502], ["C", "4c", 0.25, 0.25, 0], ["C", "8f", 0.0815, 0.2437, 0.5002]], "relaxed_in": "r²SCAN", "before_relaxation": {"source": "a calculated one from the Open Quantum Materials Database", "space_group": "C2/c", "cell": {"a": 8.583, "b": 4.933, "c": 13.112, "beta": 102.55}, "sites": [["V", "8f", 0.0539, 0.0835, 0.9116], ["Mn", "8f", 0.1104, 0.4157, 0.0815], ["Mn", "8f", 0.2234, 0.4168, 0.4185], ["Zn", "4e", 0, 0.5512, 0.25], ["Zn", "8f", 0.1825, 0.0985, 0.2501], ["C", "4c", 0.25, 0.25, 0], ["C", "8f", 0.0832, 0.2498, 0.5]]}}, "values": {"formation_energy_eV_per_atom": -0.19, "energy_above_hull_meV_per_atom": 88, "cohesive_energy_eV_per_atom": 4.32, "band_gap_eV": 0.0, "states_at_fermi_level_per_eV_per_atom": 0.44, "unenhanced_sommerfeld_coefficient_mJ_per_K2_per_mol_of_atoms": 1.04, "density_g_per_cm3": 6.6, "volume_Å3_per_atom": 11.61, "magnetic_order": "antiferromagnetic", "kind_of_order_is_decided_in_this_method": true, "net_moment_μB_per_formula_unit": 0.0, "dimensions_of_bonding": 3, "is_polar": false, "nearest_neighbours_Å": {"V–C": 1.96, "Mn–C": 2.0, "Mn–Zn": 2.66}, "neighbours": {"V": "3 C (1 at 1.96 and 2 at 1.97 Å), 3 Zn (1 at 2.75, 1 at 2.76 and 1 at 2.78 Å), 8 Mn at 2.75 to 2.91 Å and 1 V at 2.76 Å", "Mn1 and Mn2": "3 C at 2.00 to 2.02 Å, 3 Zn at 2.66 to 2.67 Å, 4 V at 2.75 to 2.91 Å and 5 Mn at 2.77 to 2.90 Å", "Zn1 and Zn2": "4 Mn at 2.66 to 2.67 Å, 2 V at 2.75 to 2.78 Å and 6 Zn at 2.81 to 3.03 Å [anticuboctahedron]", "C1": "2 V at 1.96 Å and 4 Mn at 2.01 Å [CV₂Mn₄ octahedron]", "C2": "2 V at 1.97 Å and 4 Mn (2 at 2.00 and 2 at 2.02 Å) [CV₂Mn₄ octahedron, angles 87 to 94°]"}, "lowest_mixture_of_other_formulas": [{"formula": "Mn3ZnC", "space_group": "Pm-3m", "share_of_atoms": 0.469, "formation_energy_eV_per_atom": -0.117, "structure_is_from": "the Materials Project"}, {"formula": "V6C5", "space_group": "P3_112", "share_of_atoms": 0.306, "formation_energy_eV_per_atom": -0.662, "structure_is_from": "the Materials Project"}, {"formula": "MnZn3", "space_group": "Pm-3m", "share_of_atoms": 0.208, "formation_energy_eV_per_atom": -0.101, "structure_is_from": "the Materials Project"}, {"formula": "C", "share_of_atoms": 0.017}], "energy_above_that_mixture_meV_per_atom": 88}, "notes_on_the_results": {"notes": ["Through its 3 C, V shares edges with 1 V and 2 Mn, and corners with 1 V (V–C–V 180°) and 8 Mn. Through its 3 C, each Mn shares edges with 1 V and 2 Mn, and corners with 4 V and 5 Mn (Mn–C–Mn 91 to 180°). That count leaves out Zn.", "The formation energy is relative to bcc V, antiferromagnetic δ-Mn (lower in r²SCAN than its usual form), hcp Zn and graphite."]}, "run_times": {"relaxation_and_ground_state": ["The learned potential PET-OMat, first guess at the structure, which DFT may not use (24 atoms): 9 s on 4 vCPUs (AMD EPYC).", "r²SCAN single point (24 atoms, 36 k-points, spin-polarised): 50 s on 4 vCPUs (Intel Xeon).", "r²SCAN single point, 63 runs: from 14 s (24 atoms, 192 k-points, light settings) to 2.8 min (24 atoms, 192 k-points, spin-polarised, light settings) on 16 vCPUs, summing to 85 min.", "r²SCAN relaxation, 4 runs (24 atoms): from 28 s (160 k-points, 8 steps) to 2.3 min (160 k-points, spin-polarised, 8 steps) on 16 vCPUs, summing to 5.3 min.", "r²SCAN single point (24 atoms, 192 k-points, spin-polarised, light settings): 2.1 min on 16 vCPUs (Intel Xeon).", "r²SCAN single point with band energies (24 atoms, 363 k-points, bands at 396 k-points, spin-polarised): 2.7 min on 16 vCPUs (Intel Xeon).", "Together these used 25 vCPU-hours."]}}